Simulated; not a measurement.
{"formula": "YTiPd6", "space_group": "P4/mmm", "property": "Bader charges", "method": {"name": "r²SCAN, with Bader's analysis of the density", "program": "our DFT code", "known_error": "In our tests on over 100 crystals, our DFT code's and VASP's mean charges of an element differed by 0.01 e in the median, and by about 0.3 e at most, in perchlorates, where our DFT code's match a calculation with all the electrons."}, "notes": ["Sites are numbered by element in the order of the structure's list, and are given only where an element's atoms differ by 0.05 e or more.", "A Bader charge is not an oxidation state: in a salt it's usually smaller, and in an alloy it also counts how the atoms share the space.", "Our own script averages the atoms' charges, and gives any maximum of the density on a bond between two like atoms of a non-metal or metalloid to those atoms.", "Electrons between the atoms, as in an electride, count as an atom's unless the density has a maximum there."], "values": {"mean_charges_e": {"Y": 1.72, "Ti": 1.59, "Pd": -0.55}, "charges_of_unlike_sites_e": {"Pd1": -0.64, "Pd2": -0.45, "Pd3": -0.55}, "mean_basin_volumes_Å3": {"Y": 13.1, "Ti": 9.7, "Pd": 17.4}}, "structure": {"cell": {"a": 3.999, "c": 7.973}, "sites": [["Y", "1a", 0, 0, 0], ["Ti", "1b", 0, 0, 0.5], ["Pd", "1c", 0.5, 0.5, 0], ["Pd", "1d", 0.5, 0.5, 0.5], ["Pd", "4i", 0, 0.5, 0.2673]], "relaxed_in": "r²SCAN", "starting_structure": "a calculated one from the Alexandria database"}, "ground_state": {"method": "r²SCAN", "program": "our DFT code", "energy_above_hull_meV_per_atom": 0, "magnetic_order": "none"}, "run_times": {"this_property": ["Our DFT code, r²SCAN single point with Bader charges (8 atoms, 648 k-points): 21 s on 4 vCPUs (AMD EPYC)."]}}